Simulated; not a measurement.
{"formula": "Ce2Mo2C3", "space_group": "C2/m", "property": "orbital make-up of the electronic states", "method": {"name": "r²SCAN, with Löwdin's projections of the states", "program": "our DFT code", "known_error": "In our tests on 61 crystals, our DFT code and VASP agreed within 0.05 eV on a centre and 1 point on a share nine times in ten, but another choice of orbitals often changes a share by 10 to 60% of itself, and typically moves a centre by 0.1 eV, or by 0.3 for an early metal's d and 0.7 for a metal's p."}, "notes": ["Our DFT code projects the states on free atoms' orbitals, made orthogonal by Löwdin's method, and our own script averages over energy, so counts and shares are approximate.", "A shell's centre is the mean energy of the middle 80% of its filled states, over all its element's atoms, and its marks are the means around their 10% and 90% points. Its count includes its share of the bonds, so a formally empty shell has one too.", "Energies are from the Fermi level, and states are counted down to −12 eV, or −17 for Ce 5d, Mo 4d and C 2p. A shell may have gaps between its marks, so its centre is a mean and needn't be a level. Weight in a distant band can pull a mark far out, and the centre too.", "Densities of states are of both spins, and are converged to about 5%, except beside narrow peaks and in dips. Those at the Fermi level are averaged over about 0.1 eV, so beside a steep edge they take in its tail.", "The rest of the states lies in shells that aren't named, such as most elements' outer s, or in no orbital, as between the atoms. Most metals' empty p shells aren't projected on, so their neighbours' counts and shares take in part of that weight.", "The d shell of Ce is wide enough to take in part of the neighbours' states, so its weight in the filled states and at the Fermi level can be too high.", "These states are calculated without spin–orbit coupling, which would split Ce 4f.", "The remaining notes are on the crystal's structure and ground state.", "r²SCAN leaves the 4f electron of trivalent Ce at the Fermi level, which can make an insulator a metal. A partly filled 4f shell has several states in r²SCAN, and a calculation can end in one that is up to 0.1 eV per atom above the lowest."], "caution": "The crystal's structure or ground state is in some doubt; see the notes after the results.", "values": {"filled_shells": {"Ce 5d": {"electrons_per_atom": 2.3, "centre_eV": null, "lower_mark_eV": null, "upper_mark_eV": -0.6}, "Ce 4f": {"electrons_per_atom": 1.0, "centre_eV": -0.91, "lower_mark_eV": -3.2, "upper_mark_eV": -0.1}, "Mo 4d": {"electrons_per_atom": 4.9, "centre_eV": -2.97, "lower_mark_eV": null, "upper_mark_eV": -0.7}, "C 2p": {"electrons_per_atom": 3.0, "centre_eV": -3.33, "lower_mark_eV": -4.8, "upper_mark_eV": -1.6}}, "states_at_the_fermi_level_per_eV_per_atom": 0.66, "mean_states_per_eV_per_atom_in_ranges_from_the_fermi_level": {"−1.5 to 0 eV": 0.64, "−0.3 to 0 eV": 0.65, "0 to 0.3 eV": 1.18, "0 to 1.5 eV": 2.76}, "shares_at_the_fermi_level_percent": {"Ce 4f": 53, "Mo 4d": 24, "Ce 5d": 11, "C 2p": 8, "the rest": 5}, "states_at_the_fermi_level_per_eV_per_atom_of_its_element": {"Ce 5d": 0.25, "Ce 4f": 1.21, "Mo 4d": 0.55, "C 2p": 0.12}}, "structure": {"cell": {"a": 12.16, "b": 3.352, "c": 5.765, "beta": 115.28}, "sites": [["Ce", "4i", 0.3964, 0, 0.196], ["Mo", "4i", 0.1592, 0, 0.3244], ["C", "2a", 0, 0, 0], ["C", "4i", 0.2524, 0, 0.7387]], "relaxed_in": "r²SCAN", "starting_structure": "a calculated one from the Materials Project"}, "ground_state": {"method": "r²SCAN", "program": "our DFT code", "energy_above_hull_meV_per_atom": 0, "magnetic_order": "none"}, "notes_on_the_results": {"notes": ["Part of Ce 5d lies far down, among the s bands, which pull its lower mark down to −8.6 eV, and can pull its centre too, which comes out at −2.81 eV, so neither is given as a value.", "Part of Mo 4d lies far down, among the s bands, which pull its lower mark down to −7.4 eV, so that isn't given as a value.", "Within 1.5 eV of the Fermi level the density of states, per eV and atom and averaged over about 0.1 eV, is highest (6.58) at +0.80 eV. It stays above half of that from +0.48 to +0.97 eV. Within 1.5 eV of the Fermi level it is lowest (0.54) at −1.20 eV.", "The remaining notes are on the crystal's structure and ground state.", "Learned potentials relaxed some other structures of this formula and put them higher, and DFT didn't calculate them, so one may still be lower."]}, "run_times": {"this_property": ["Our DFT code, r²SCAN single point with density of states (7 atoms, 847 k-points, 5,200-point k-mesh for the density of states): 43 s on 16 vCPUs (AMD EPYC)."]}}